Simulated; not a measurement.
{"subject": "Diffusion of one Hf adatom on bare InP(110)", "series": ["Adatoms on bare InP(110), in which the adatom changes", "Hf adatoms on bare faces of compounds and semiconductors, in which the substrate changes"], "substrate": "The cell has In₃₀P₃₀ and one adatom, in 12.49 × 11.77 Å at 90°, and is 24.3 Å high. The slab was cut from the bulk crystal, with 5 atomic layers and a bare, relaxed back. The lowest 2 are held. Its lattice constants are r²SCAN+rVV10's. The clean slab was relaxed in each semilocal method, also from one random shake, which found nothing lower by over 0.02 eV.", "method": {"r²SCAN+rVV10": "Plane-wave PAW in the DFT code, with a cutoff of 450 eV (the middle of a smooth one), 2 × 2 k-points shifted off Γ, Gaussian smearing of 0.01 eV extrapolated to zero, and a dipole correction. Spin is collinear, with a free moment. Each site and saddle is converged to 0.03 eV/Å on DFT's own forces, and each saddle's DFT curvature along its path is negative or nearly zero, unless a doubt says otherwise. Forces had an SCF tolerance of 1e-6 eV an atom, which is looser than the default. Each energy had the default, and the program's search for lower electronic states.", "rev-vdW-DF2": "Converged in the same way in the same cell, with a cutoff of 420 eV. Its points began at r²SCAN+rVV10's, and it had no search of its own for other sites or paths.", "PBEsol": "Converged in the same way in the same cell, with a cutoff of 420 eV. Its points began at r²SCAN+rVV10's, and it had no search of its own for other sites or paths.", "HSE06+D3(BJ)": "Single points on r²SCAN+rVV10's structures, at 420 eV, with the search for lower electronic states. D3 has its published weights, under which its coefficients can jump along a path, so the barriers are HSE06's without it. Only each route's highest saddle was repeated.", "search": "The learned potential PET-MAD-S v1.6.0, corrected to this case's 30 r²SCAN+rVV10 points, proposed the structures. From 17 unlike places it found 3 sites and traced 5 paths between sites. Exchange with the surface's atoms isn't covered. Every energy here is DFT's, but which sites a saddle joins, and the stability of each point in other directions, rest on that corrected potential. Its last rounds also let routes stop at minima beneath the surface that lie above the lowest site, and those then count among its sites.", "left_out": "The energies have no zero-point or thermal part, and no spin–orbit coupling. The cell is neutral, and the surface has no defects but those named."}, "known_errors": ["Against 87 measured barriers on flat faces, mostly of metals, r²SCAN+rVV10's median error is 26% (0.08 eV), more often too high than too low, which misses our mark of 20%. Between cases that share an adatom or a substrate and differ by over 0.1 eV, it has the right order in 169 of 186 pairs, with a mean error of 47% of the mean difference. The measurements have errors too, and those of different laboratories sometimes differ severalfold. Only 9 of them aren't on metals (Ge(001), Si(001), TiO2(110), graphene), and there the median error is 31% (0.09 eV), or 26% in PBEsol.", "Against 26 measured adsorption energies of metal atoms, nearly all on metals, r²SCAN+rVV10's median error is 26% (0.53 eV; always guessing the measured median gives 15%), and it binds too strongly in 21. That misses our mark of 10%.", "A harder search from other starts, begun on another potential, was made for 19 random cases of this sort (4 slower ones, on the less symmetric faces above all, had not ended, and may do worse). It changed 1 of 18 barriers by over 0.03 eV (+0.12 eV), and 3 more had a value in only one of the searches. Rearranged structures are only met by chance, and it met one over 0.1 eV below the usual search's lowest in 4 of those cases. In one its lowest site was 0.1 eV (3%) lower.", "Thicker or wider slabs of this sort weren't tried with an adatom."], "meanings": "An adsorption energy is from the clean slab and the free atom, and is negative where the atom binds. A barrier for hopping is the highest saddle on the lowest route that was found from the adatom's lowest site to a copy of it, less that site's energy. A structure counts as rearranged, and not as a site, if an atom of the slab has left its place, or if the adatom lies over 2 Å below where it would touch the slab from above (by covalent radii).", "doubts": ["Some of these results are doubtful; see the notes after them."], "energies_eV": {"adsorption energy": {"r²SCAN+rVV10": -4.922, "rev-vdW-DF2": -4.918, "PBEsol": -5.483, "HSE06+D3(BJ)": -4.772}, "adsorption energy in the rearranged structure": {"r²SCAN+rVV10": -5.82}}, "not_found": ["The barrier for hopping in the easiest direction isn't given in r²SCAN+rVV10, rev-vdW-DF2, PBEsol and HSE06, as r²SCAN+rVV10's lowest route runs below the site from which it starts, by 0.74 eV on the corrected potential, so the atom may be trapped on the way. That route's top lies 1.85, 1.63, 1.98 and 1.72 eV above the site.", "r²SCAN+rVV10 has no barrier for hopping in any other direction, as the paths that were tried lead down into a rearranged structure."], "agreement_between_methods": ["The adsorption energy spans 0.711 eV among these 4 methods, or 14% of their mean size.", "They agree on the sign of each energy that more than one of them gives."], "sites_and_saddles_in_r²SCAN+rVV10": {"lowest site": {"nearest_neighbours_A": "2 P at 2.50, 1 P at 2.55, 1 In at 2.74, 1 In at 2.93, 2 In at 3.08", "height_over_the_clean_slab's_outermost_atom_A": -0.16, "most_displaced_atom_of_the_slab": "In, by 0.90 Å, with its neighbours 2 P at 2.60, 1 P at 2.85, 1 Hf at 2.93 Å", "adatom's_Bader_charge_e": 1.58, "adatom's_Hirshfeld_moment_muB": 0.0, "highest_filled_and_lowest_empty_level_at_the_sampled_k_points_from_the_vacuum_eV": {"r²SCAN+rVV10": [-4.56, -3.89], "HSE06+D3(BJ)": [-4.62, -3.7]}, "atoms_around_the_adatom_A": "Hf 0.00 0.00 0.00; P 2.20 -1.15 0.27; P -2.21 -1.15 0.26; P 0.00 1.45 -2.10; In 0.00 -2.49 -1.15; In 0.00 2.91 0.34; In 2.13 -0.08 -2.23; In -2.13 -0.08 -2.23"}, "saddle of the hop in the easiest direction, whose barrier isn't given": {"energy_over_the_lowest_site_eV": 1.846, "nearest_neighbours_A": "1 P at 2.25, 1 In at 2.69", "height_over_the_clean_slab's_outermost_atom_A": 1.34, "most_displaced_atom_of_the_slab": "In, by 0.99 Å, with its neighbours 1 P at 2.71, 1 P at 2.76, 1 P at 2.78, 1 Hf at 3.14 Å", "adatom's_Bader_charge_e": 1.22, "adatom's_Hirshfeld_moment_muB": 0.0, "highest_filled_and_lowest_empty_level_at_the_sampled_k_points_from_the_vacuum_eV": {"r²SCAN+rVV10": [-4.47, -3.11], "HSE06+D3(BJ)": [-4.57, -2.95]}, "adatom's_rough_share_of_the_motion_along_the_path": 0.74, "atoms_around_the_adatom_A": "Hf 0.00 0.00 0.00; P 0.90 1.03 -1.78; In -1.10 -1.47 -1.96; P -2.81 0.45 -1.26; In 2.84 -0.84 -1.07; In 1.03 2.25 -3.98"}, "other site 1": {"energy_over_the_lowest_site_eV": 1.152, "nearest_neighbours_A": "1 P at 2.27, 2 In at 2.83", "height_over_the_clean_slab's_outermost_atom_A": 1.5, "most_displaced_atom_of_the_slab": "In, by 0.69 Å", "adatom's_Bader_charge_e": 1.1, "adatom's_Hirshfeld_moment_muB": 0.0, "highest_filled_and_lowest_empty_level_at_the_sampled_k_points_from_the_vacuum_eV": {"r²SCAN+rVV10": [-4.39, -3.08]}, "atoms_around_the_adatom_A": "Hf 0.00 0.00 0.00; P 0.00 1.59 -1.62; In -2.23 -0.37 -1.70; In 2.23 -0.37 -1.70; P 4.15 1.29 -1.46; P -4.15 1.29 -1.46"}, "rearranged structure": {"energy_over_the_lowest_site_eV": -0.898, "nearest_neighbours_A": "1 P at 2.45, 2 P at 2.46, 1 In at 2.91, 2 In at 3.10", "height_over_the_clean_slab's_outermost_atom_A": -0.25, "most_displaced_atom_of_the_slab": "In, by 1.43 Å, with its neighbours 1 P at 2.75, 2 P at 3.01, 1 Hf at 3.64 Å", "adatom's_Bader_charge_e": 1.65, "adatom's_Hirshfeld_moment_muB": 0.0, "highest_filled_and_lowest_empty_level_at_the_sampled_k_points_from_the_vacuum_eV": {"r²SCAN+rVV10": [-5.12, -3.91]}, "atoms_around_the_adatom_A": "Hf 0.00 0.00 0.00; P 0.00 1.26 -2.10; P 2.02 -1.41 0.12; P -2.02 -1.41 0.12; In 0.00 2.88 0.41; In 2.18 -0.21 -2.19; In -2.18 -0.21 -2.19; In 0.00 -3.57 0.71"}}, "clean_surface": {"band_edges_on_a_Γ_centred_2x2_mesh_from_the_vacuum_eV": {"r²SCAN+rVV10": [-5.41, -4.07], "HSE06+D3(BJ)": [-5.6, -3.91]}, "the_same_at_the_k_points_of_the_adatom's_runs,_which_can_miss_the_edges": {"r²SCAN+rVV10": [-5.66, -3.79], "HSE06+D3(BJ)": [-5.86, -3.61]}}, "free_atom": {"moment_muB": {"r²SCAN+rVV10": 2.0, "rev-vdW-DF2": 2.0, "PBEsol": 2.0, "HSE06+D3(BJ)": 2.0}}, "notes_on_the_results": {"doubts": ["The search met a structure in which the atom has gone beneath the surface, or displaced or reacted with its atoms, and which is 0.90 eV lower in r²SCAN+rVV10. So any barriers are those of a metastable adatom, and the barrier to that structure, which wasn't calculated, may be lower.", "In r²SCAN+rVV10 a path between sites that is lower than the hop leads down into a rearranged structure, on the corrected potential. It wasn't counted as a hop, so the atom may well sink or react before it hops, and no rates are given.", "At the lowest site the atom lies within the top layers, with six or more of their atoms around it, so it is no ordinary adatom."]}, "run_times": ["r²SCAN+rVV10 relaxation of a clean slab (60 atoms): 77 s on 16 vCPUs (AMD EPYC).", "search for sites and paths on the learned potential PET-MAD-S v1.6.0 (61 atoms): 593 s on 8 vCPUs (Intel Xeon).", "r²SCAN+rVV10 single points that steer the search in the DFT code, 7 runs (61 atoms): 12 to 32 s each on one H100.", "search for sites and paths on the learned potential PET-MAD-S v1.6.0, corrected to the DFT points so far, 6 runs (61 atoms): 98 to 1,200 s each on 8 vCPUs (AMD EPYC, Intel Xeon).", "r²SCAN+rVV10 points that settle a minimum, and its search for lower states, in the DFT code, 3 runs (61 atoms): 37 to 52 s each on one H100.", "r²SCAN+rVV10 points that settle a saddle, and its search for lower states, in the DFT code (61 atoms): 47 s on one H100.", "r²SCAN+rVV10 single point of a clean slab, with the search for lower states, in the DFT code (60 atoms): 274 s on 16 vCPUs (Intel Xeon).", "r²SCAN+rVV10 states of a free atom in the DFT code (1 atoms): 61 s on 8 vCPUs (AMD EPYC).", "r²SCAN+rVV10 single point of a clean slab, for its band edges, in the DFT code (60 atoms): 9 s on one H200.", "r²SCAN+rVV10 single points for the adatom's vibrations in the DFT code, 2 runs (61 atoms): 22 to 24 s each on one H100.", "rev-vdW-DF2 relaxation of a clean slab, 2 runs (60 atoms): 17 to 62 s each on 16 vCPUs (AMD EPYC).", "rev-vdW-DF2 single point of a clean slab, with the search for lower states, in the DFT code (60 atoms): 73 s on 16 vCPUs (AMD EPYC).", "rev-vdW-DF2 states of a free atom in the DFT code (1 atoms): 70 s on 8 vCPUs (Intel Xeon).", "rev-vdW-DF2 points that settle a saddle, and its search for lower states, in the DFT code (61 atoms): 33 s on one H100.", "rev-vdW-DF2 points that settle a minimum, and its search for lower states, in the DFT code (61 atoms): 37 s on one H100.", "PBEsol relaxation of a clean slab, 2 runs (60 atoms): 11 to 44 s each on 16 vCPUs (AMD EPYC).", "PBEsol single point of a clean slab, with the search for lower states, in the DFT code (60 atoms): 38 s on 16 vCPUs (AMD EPYC).", "PBEsol states of a free atom in the DFT code (1 atoms): 22 s on 8 vCPUs (AMD EPYC).", "PBEsol points that settle a saddle, and its search for lower states, in the DFT code (61 atoms): 29 s on one H100.", "PBEsol points that settle a minimum, and its search for lower states, in the DFT code (61 atoms): 47 s on one H100.", "HSE06+D3(BJ) single point of a clean slab, with the search for lower states, in the DFT code (60 atoms): 29 s on one H200.", "HSE06+D3(BJ) states of a free atom in the DFT code (1 atoms): 47 s on 8 vCPUs (AMD EPYC 9755).", "HSE06+D3(BJ) single point of a clean slab, for its band edges, in the DFT code (60 atoms): 9 s on one H200.", "HSE06+D3(BJ) single points, with the search for lower states, in the DFT code (61 atoms): 44 s on one H100."]}